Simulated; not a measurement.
{"formula": "Cs2HgO2", "space_group": "I4/mmm", "property": "Seebeck coefficient against doping and temperature", "of": {"carriers": "holes"}, "method": {"name": "Boltzmann equation at a constant relaxation time, on r²SCAN's bands with spin–orbit coupling and without rVV10", "program": "The DFT code and BoltzTraP2 26.3.1", "known_error": "In our only tests with gaps over 1 eV in r²SCAN, on three oxides and TiCoSb, whose gaps reach 2.2 eV, it fell short of all 14 measured coefficients, typically by a third."}, "notes": ["BoltzTraP2 interpolated the bands from 244 k-points that symmetry leaves distinct, and misses further points near the edges by about 1 meV.", "Each mass is that of one parabolic band with as many holes and the same conductivity or Seebeck coefficient.", "The values without an axis are for grains of all orientations side by side.", "While one sign of carrier conducts, the coefficient depends on how the relaxation time changes with energy, and not on its length. The second set of values has scattering in proportion to the density of states, which in doped crystals missed measurements by more, nearly always falling short, and sometimes had the wrong sign.", "Doping only moves the Fermi level in the static crystal's bands, which is crude at 10²¹ per cm³. Phonon drag and polarons are left out, and whether the crystal can be so doped or so heated isn't calculated.", "The remaining notes are on the crystal's structure and ground state.", "The gap in r²SCAN+rVV10 is typically 20 to 30% too narrow, by our tests."], "caution": "Some of these results are doubtful; see the notes after them.", "values": {"net_doping_per_cm3": [1e+18, 1e+19, 1e+20, 1e+21], "seebeck_coefficient_microvolt_per_K": {"300 K": [706, 508, 313, 139], "600 K": [792, 594, 396, 204], "900 K": [829, 631, 432, 235]}, "seebeck_coefficient_with_scattering_by_density_of_states_microvolt_per_K": {"300 K": [636, 438, 246, 90], "600 K": [742, 543, 347, 165], "900 K": [796, 598, 400, 209]}, "seebeck_coefficient_by_axis_microvolt_per_K": {"a": {"300 K": [709, 511, 316, 142], "600 K": [799, 601, 403, 211], "900 K": [837, 639, 440, 244]}, "c": {"300 K": [698, 499, 304, 129], "600 K": [771, 573, 375, 180], "900 K": [800, 601, 403, 203]}}, "conductivity_over_relaxation_time_1e18_per_ohm_m_s": {"300 K": [0.014, 0.14, 1.4, 13], "600 K": [0.012, 0.12, 1.2, 11], "900 K": [0.01, 0.1, 1.0, 9.8]}, "conductivity_over_relaxation_time_by_axis_1e18_per_ohm_m_s": {"a": {"300 K": [0.015, 0.15, 1.5, 14], "600 K": [0.014, 0.14, 1.4, 13], "900 K": [0.012, 0.12, 1.2, 12]}, "c": {"300 K": [0.012, 0.12, 1.1, 10], "600 K": [0.0087, 0.087, 0.86, 7.8], "900 K": [0.0066, 0.066, 0.66, 6.1]}}, "fermi_level_below_the_valence_band_top_eV": {"300 K": [-0.15, -0.09, -0.02, 0.06], "600 K": [-0.35, -0.23, -0.11, 0.02], "900 K": [-0.58, -0.4, -0.22, -0.03]}, "conductivity_mass_in_electron_masses": {"300 K": [2.0, 2.0, 2.0, 2.2], "600 K": [2.4, 2.4, 2.4, 2.5], "900 K": [2.7, 2.7, 2.7, 2.9]}, "seebeck_mass_in_electron_masses": {"300 K": [5.2, 5.2, 5.2, 5.5], "600 K": [5.1, 5.1, 5.1, 5.0], "900 K": [4.5, 4.5, 4.5, 4.3]}, "highest_power_factor_over_relaxation_time_1e10_W_per_m_K2_s": {"300 K": 25, "600 K": 47, "900 K": 55}, "doping_at_that_power_factor_per_cm3": {"300 K": 1e+21, "600 K": 1e+21, "900 K": 1e+21}, "seebeck_coefficient_at_that_power_factor_microvolt_per_K": {"300 K": 141, "600 K": 204, "900 K": 235}, "gap_of_these_bands_eV": 2.51}, "structure": {"cell": {"a": 4.347, "c": 14.501}, "sites": [["Cs", "4e", 0, 0, 0.3355], ["Hg", "2a", 0, 0, 0], ["O", "4e", 0, 0, 0.1354]], "relaxed_in": "r²SCAN+rVV10", "starting_structure": "a measured one from the Crystallography Open Database"}, "ground_state": {"method": "r²SCAN+rVV10", "program": "dft", "energy_above_hull_meV_per_atom": 0, "magnetic_order": "none"}, "notes_on_the_results": {"notes": ["The bands have a gap of 2.51 eV, against a gap of 2.53 eV without spin–orbit coupling.", "Within 0.3 eV of their top, the valence bands have maxima at the zone-boundary point k = (0.5, 0.5, 0) (2 valleys), at Γ (one valley, 0.02 eV lower), at the zone-boundary point k = (0.5, 0.5, 0.5) (2 valleys, 0.10 eV lower) and at Γ (one valley, 0.19 eV lower). Here k is in the reciprocal axes of the conventional cell. Valleys with a barrier of under 15 meV between them count as one.", "The highest power factor is sought among the dopings of 10¹⁷ to 10²¹ per cm³ that give the coefficient the carriers' own sign, and leave the Fermi level within 0.5 eV of the gap. At 600 and 900 K it is still rising at one of those limits."]}, "run_times": {"this_property": ["r²SCAN single point, 2 runs (5 atoms): 4 s (64 k-points) and 6 s (288 k-points) on 4 vCPUs (AMD EPYC).", "r²SCAN single point with band energies, 2 runs (5 atoms, 64 k-points): 6 s (bands at 11 k-points) and 7 s (bands at 54 k-points) on 4 vCPUs (AMD EPYC).", "r²SCAN+SOC single point with band energies (5 atoms, 64 k-points, bands at 38 k-points): 12 s on 4 vCPUs (AMD EPYC).", "r²SCAN+SOC single point with band energies, 2 runs (5 atoms, 64 k-points): 6 s (bands at 72 k-points) and 13 s (bands at 170 k-points) on 16 vCPUs (AMD EPYC).", "BoltzTraP2, band interpolation and Boltzmann transport (5 atoms, 6 bands, 244 irreducible k-points): 6 s on 4 vCPUs (AMD EPYC).", "BoltzTraP2, band interpolation and search for valleys (5 atoms, 6 bands, 244 irreducible k-points): 3 s on 4 vCPUs (AMD EPYC).", "Together these used 8.0 vCPU-minutes."]}}